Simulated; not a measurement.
{"formula": "BaZnO2", "space_group": "P3_121", "property": "lattice thermal conductivity", "of": {"temperature_K": 300}, "method": {"name": "the phonons' Boltzmann equation with three-phonon, four-phonon and isotope scattering, and wave-like tunnelling between branches, on forces from r²SCAN", "program": "The DFT code, phono3py 4.13 and FourPhonon 1.3, with our own scripts for the force constants", "known_error": "In our test of r²SCAN near 300 K on 44 crystals that are bonded in three dimensions, it lay typically 13% above single crystals' measured values and 50% above polycrystals', and one in ten was off by a factor of 2."}, "notes": ["The conductivity is a mean over directions, for the perfect lattice as it is at 0 K, whether or not that survives to this temperature.", "The force constants were fitted to the forces in 118 randomly displaced supercells, with Born charges found by perturbation theory with r²SCAN.", "The strongest bonds set the cubic forces' share, which says little of a loosely held atom.", "The carriers' medians are weighted by the heat that each mode carries, and that of the free path needn't be the product of the other two. These medians follow whichever modes still carry the heat, so more scattering can raise them.", "Branches are counted from the lowest at each wavevector.", "The phonons' mesh has 729 wavevectors, and a listed mode's share of the heat is that of all its equivalent wavevectors together. The modes nearest Γ also stand for the longer waves that the mesh misses, so their shares, and those of the lowest frequencies, depend on the mesh.", "Tunnelling between branches is in the conductivity, and is left out of the shares of the heat and of the medians. Tunnelling isn't calculated again for any figure in grains, with one isotope or without four-phonon scattering.", "The grains' walls are taken to scatter every phonon.", "Wavevectors q are in the reciprocal axes of the conventional cell.", "The remaining notes are on the crystal's structure and ground state.", "The gap in r²SCAN is typically 20 to 30% too narrow, by our tests."], "structure": {"cell": {"a": 5.881, "c": 6.729}, "sites": [["Ba", "3a", 0.346, 0, "1/3"], ["Zn", "3b", 0.4162, 0, "5/6"], ["O", "6c", 0.1272, 0.7036, 0.9593]], "relaxed_in": "r²SCAN", "starting_structure": "a measured one from the Crystallography Open Database"}, "values": {"conductivity_W_per_m_K": 2.8, "conductivity_by_axis_W_per_m_K": {"a": 2.7, "b": 2.7, "c": 3.1}, "isotopically_pure_conductivity_W_per_m_K": 2.9, "conductivity_in_100_nm_grains_W_per_m_K": 1.9, "lattice_thermal_diffusivity_mm2_per_s": 1.3, "isochoric_heat_capacity_MJ_per_m3_K": 2.14, "heat_carriers": {"median_free_path_nm": 42, "median_speed_km_per_s": 2.3, "median_lifetime_ps": 17, "percent_of_heat_capacity_that_carries_half_the_heat": 0.47}, "frequency_below_which_heat_is_carried_cm-1": {"50%": 41, "90%": 96}, "percent_of_heat_by_frequency_cm-1": {"0 to 20": 12, "20 to 40": 37, "40 to 60": 22, "60 to 80": 13, "80 to 100": 6, "100 to 120": 2, "120 to 140": 1, "140 to 160": 2, "over 160": 4}, "percent_of_heat_by_branch": {"1": 25, "2": 26, "3": 31, "4": 1, "5": 2, "6": 2, "7 to 36": 12}, "modes_that_carry_the_most_heat": [{"branch": 3, "at": "q = (1/9, 0, 0)", "equivalent_wavevectors": 6, "frequency_cm-1": 34, "speed_km_per_s": 4.6, "lifetime_ps": 33, "percent_of_heat": 8.9}, {"branch": 1, "at": "q = (1/9, 0, 0)", "equivalent_wavevectors": 6, "frequency_cm-1": 18, "speed_km_per_s": 2.5, "lifetime_ps": 66, "percent_of_heat": 5.1}, {"branch": 3, "at": "q = (1/9, 0, 1/9)", "equivalent_wavevectors": 6, "frequency_cm-1": 44, "speed_km_per_s": 4.7, "lifetime_ps": 19, "percent_of_heat": 4.3}, {"branch": 3, "at": "q = (0, 1/9, 1/9)", "equivalent_wavevectors": 6, "frequency_cm-1": 45, "speed_km_per_s": 4.6, "lifetime_ps": 18, "percent_of_heat": 3.9}, {"branch": 2, "at": "q = (1/9, 0, 0)", "equivalent_wavevectors": 6, "frequency_cm-1": 19, "speed_km_per_s": 2.6, "lifetime_ps": 44, "percent_of_heat": 3.7}, {"branch": 2, "at": "q = (0, 1/9, 1/9)", "equivalent_wavevectors": 6, "frequency_cm-1": 22, "speed_km_per_s": 2.4, "lifetime_ps": 48, "percent_of_heat": 2.9}, {"branch": 3, "at": "q = (0, 0, 1/9)", "equivalent_wavevectors": 2, "frequency_cm-1": 26, "speed_km_per_s": 4.7, "lifetime_ps": 39, "percent_of_heat": 2.8}, {"branch": 2, "at": "q = (1/9, 0, 1/9)", "equivalent_wavevectors": 6, "frequency_cm-1": 23, "speed_km_per_s": 2.4, "lifetime_ps": 42, "percent_of_heat": 2.5}], "heat_capacity_weighted_anharmonic_linewidth_percent_of_frequency": 3.2, "cubic_forces_at_classical_thermal_displacements_percent_of_harmonic": 21, "four_phonon_percent_of_heat_carrying_phonons_scattering": 10, "tunnelling_percent_of_conductivity": 9}, "ground_state": {"method": "r²SCAN", "program": "dft", "energy_above_hull_meV_per_atom": 0, "magnetic_order": "none"}, "notes_on_the_results": {"notes": ["The conductivity would be 11% higher without four-phonon scattering, and unchanged in the relaxation-time approximation.", "Our own correction for the longest sound waves, which phono3py's mesh samples poorly, gives 16% of the conductivity.", "A separate calculation of its harmonic spectrum, by frozen waves, found no imaginary mode at its own wavevectors."]}, "run_times": {"this_property": ["Drawing of randomly displaced supercells: 1 s on 4 vCPUs (Intel Xeon).", "r²SCAN single point, 82 runs: from 13 s (36 atoms, 6 k-points) to 79 s (60 atoms, 4 k-points) on 4 vCPUs, summing to 41 min.", "r²SCAN single point, 40 runs: from 10 s to 54 s (both of those: 60 atoms, 6 k-points) on 16 vCPUs, summing to 13 min.", "r²SCAN DFPT permittivity and Born charges with their ground state (12 atoms, 100 k-points, 144-point k-mesh for the field's response in a reduced basis): 57 s on 16 vCPUs (AMD EPYC).", "phono3py and FourPhonon, phonon Boltzmann transport with three-phonon scattering and randomly sampled four-phonon processes, after a fit of force constants to given forces (12 atoms, 729 three-phonon q-points): 1.9 min on 16 vCPUs (AMD EPYC).", "Together these used 7.0 vCPU-hours."]}}